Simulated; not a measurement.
{"material": "amorphous Si₀.₆Ti₀.₄O₁.₇₁N₀.₁₉ on 4H-SiC", "family": "amorphous insulators on GaN and silicon carbide", "design": {"channel": "4H-SiC", "host": "Si", "guest": "Ti", "share": 0.4, "nitrogen": 0.1}, "what": "one periodic stack of amorphous Si₀.₆Ti₀.₄O₁.₇₁N₀.₁₉ and 4H-SiC(0001), with two interfaces", "formula": "Ti14C120H24N8O70Si141", "method": "Quenched from the melt with the learned potential PET-MAD, and partly relaxed in r²SCAN with the channel's inner planes held. The barriers use this stack's line-up, HSE06 edges for the channel, and dielectric-dependent PBE0 edges for the vibrating glass. The channel is two mirrored halves, whose backs are capped with hydrogen and face each other across a gap.", "check_against_measurements": {"summary": "Barriers for holes were compared with 18 photoemission values from three groups, mostly of simple oxides on GaN. A change of insulator within one group's values was 0.63 eV off, against 1.03 eV for predicting no change, but among the metal oxides alone it was hardly better than predicting no change. Barriers for electrons failed the same check (1.6 eV off, no better than no change), and oxynitrides, the interface's own dipole and the other properties are unchecked.", "properties": {"barrier for holes": {"bar": "missed, with an error in a change of 0.63 eV, where 0.5 was allowed and predicting no change gives 1.03", "least_change_taken_as_resolved": "0.65 eV"}}, "failed": {"barrier for electrons": "an error in a change of 1.63 eV, against a bar of 0.50 and 1.60 for predicting no change"}}, "known_limit": "Against 12 measured cases on GaN and SiC, ten of this method's conduction edges were within about 0.8 eV, as often high as low. MgO's was about 3 eV too low, and that of an oxide of Al and Ti 1.5 eV too high. So a change in the barrier for electrons between insulators was no better than predicting none.", "caveats": ["By our own rule, a cell is partly crystallised if its cations' strongest Bragg peak is over half a perfect crystal's. Glassy ones have 0.15 to 0.4 of it, and some lie between.", "The hybrid's gaps of these glasses can miss those of real films by about 2 eV either way. Silica's is 9.9 eV against a measured 8.9 (Afanas'ev and Stesmans, 2000), and MgO's barriers on GaN are 2.3 eV for holes and 0.1 for electrons, against a measured 1.2 and 2.8 (Supardan and colleagues, 2019)."], "against_photoemission": "This very pair wasn't compared. In the check's SiO₂ on 4H-SiC, the insulator's conduction edge over the channel's valence edge is 0.13 eV above one group's measured value, and the barrier for holes is 0.88 eV above one group's measured value. Nitrogen moves the valence edge, and this design may miss by another amount.", "quench_ps": 13.8, "partly_crystallised": false, "strongest_bragg_peak_of_the_cations": 0.246, "barriers_ev": {"electrons": 0.171, "holes": 2.702}, "r2scan_gap_at_one_k_point_ev": 1.16, "largest_force_left_ev_angstrom": 0.092, "structure_from_learned_potential": {"lattice_angstrom": [[9.228, 5.328, 0.0], [-9.228, 5.328, 0.0], [0.0, 0.0, 44.513]], "sites_fractional": [["Si", 0.9955, 0.5001, 0.6151], ["Si", 0.1614, 0.8332, 0.6148], ["Si", 0.9977, 0.0084, 0.6175], ["Si", 0.1666, 0.3386, 0.6154], ["Si", 0.3296, 0.6673, 0.6137], ["Si", 0.3315, 0.1676, 0.6156], ["Si", 0.4958, 0.5041, 0.6176], ["Si", 0.6647, 0.8306, 0.6172], ["Si", 0.4907, 0.9933, 0.6172], ["Si", 0.665, 0.3341, 0.6142], ["Si", 0.8246, 0.6652, 0.6168], ["Si", 0.8308, 0.1683, 0.6152], ["C", 0.1615, 0.6663, 0.6007], ["C", 0.3301, 0.0001, 0.6014], ["C", 0.1655, 0.1692, 0.6017], ["C", 0.3316, 0.5017, 0.6013], ["C", 0.4993, 0.8337, 0.6017], ["C", 0.4979, 0.3365, 0.6026], ["C", 0.6615, 0.6654, 0.6013], ["C", 0.8299, 0.0004, 0.6023], ["C", 0.6599, 0.1623, 0.6023], ["C", 0.831, 0.5024, 0.6009], ["C", 0.9948, 0.8365, 0.6038], ["C", 0.9984, 0.3348, 0.6007], ["Si", 0.1653, 0.6661, 0.5587], ["Si", 0.3332, 0.0001, 0.5591], ["Si", 0.1661, 0.1667, 0.5593], ["Si", 0.3333, 0.5002, 0.559], ["Si", 0.5006, 0.8339, 0.5593], ["Si", 0.4998, 0.3345, 0.5595], ["Si", 0.6653, 0.666, 0.5594], ["Si", 0.8327, 0.9998, 0.5596], ["Si", 0.665, 0.165, 0.5594], ["Si", 0.833, 0.5008, 0.5589], ["Si", 0.9987, 0.8342, 0.56], ["Si", 1.0, 0.3337, 0.5588], ["C", 0.1667, 0.5, 0.5451], ["C", 0.3333, 0.8333, 0.5451], ["C", 0.1667, 1.0, 0.5451], ["C", 0.3333, 0.3333, 0.5451], ["C", 0.5, 0.6667, 0.5451], ["C", 0.5, 0.1667, 0.5451], ["C", 0.6667, 0.5, 0.5451], ["C", 0.8333, 0.8333, 0.5451], ["C", 0.6667, 1.0, 0.5451], ["C", 0.8333, 0.3333, 0.5451], ["C", 0.0, 0.6667, 0.5451], ["C", 0.0, 0.1667, 0.5451], ["Si", 0.1667, 0.5, 0.5025], ["Si", 0.3333, 0.8333, 0.5025], ["Si", 0.1667, 1.0, 0.5025], ["Si", 0.3333, 0.3333, 0.5025], ["Si", 0.5, 0.6667, 0.5025], ["Si", 0.5, 0.1667, 0.5025], ["Si", 0.6667, 0.5, 0.5025], ["Si", 0.8333, 0.8333, 0.5025], ["Si", 0.6667, 1.0, 0.5025], ["Si", 0.8333, 0.3333, 0.5025], ["Si", 0.0, 0.6667, 0.5025], ["Si", 0.0, 0.1667, 0.5025], ["C", 0.1667, 0.6667, 0.4883], ["C", 0.3333, 0.0, 0.4883], ["C", 0.1667, 0.1667, 0.4883], ["C", 0.3333, 0.5, 0.4883], ["C", 0.5, 0.8333, 0.4883], ["C", 0.5, 0.3333, 0.4883], ["C", 0.6667, 0.6667, 0.4883], ["C", 0.8333, 0.0, 0.4883], ["C", 0.6667, 0.1667, 0.4883], ["C", 0.8333, 0.5, 0.4883], ["C", 0.0, 0.8333, 0.4883], ["C", 0.0, 0.3333, 0.4883], ["Si", 0.1667, 0.6667, 0.4459], ["Si", 0.3333, 0.0, 0.4459], ["Si", 0.1667, 0.1667, 0.4459], ["Si", 0.3333, 0.5, 0.4459], ["Si", 0.5, 0.8333, 0.4459], ["Si", 0.5, 0.3333, 0.4459], ["Si", 0.6667, 0.6667, 0.4459], ["Si", 0.8333, 0.0, 0.4459], ["Si", 0.6667, 0.1667, 0.4459], ["Si", 0.8333, 0.5, 0.4459], ["Si", 0.0, 0.8333, 0.4459], ["Si", 0.0, 0.3333, 0.4459], ["C", 1.0, 0.5, 0.4319], ["C", 0.1667, 0.8333, 0.4319], ["C", 0.0, 0.0, 0.4319], ["C", 0.1667, 0.3333, 0.4319], ["C", 0.3333, 0.6667, 0.4319], ["C", 0.3333, 0.1667, 0.4319], ["C", 0.5, 0.5, 0.4319], ["C", 0.6667, 0.8333, 0.4319], ["C", 0.5, 1.0, 0.4319], ["C", 0.6667, 0.3333, 0.4319], ["C", 0.8333, 0.6667, 0.4319], ["C", 0.8333, 0.1667, 0.4319], ["Si", 1.0, 0.5, 0.3894], ["Si", 0.1667, 0.8333, 0.3894], ["Si", 0.0, 0.0, 0.3894], ["Si", 0.1667, 0.3333, 0.3894], ["Si", 0.3333, 0.6667, 0.3894], ["Si", 0.3333, 0.1667, 0.3894], ["Si", 0.5, 0.5, 0.3894], ["Si", 0.6667, 0.8333, 0.3894], ["Si", 0.5, 1.0, 0.3894], ["Si", 0.6667, 0.3333, 0.3894], ["Si", 0.8333, 0.6667, 0.3894], ["Si", 0.8333, 0.1667, 0.3894], ["C", 0.1667, 0.6667, 0.3752], ["C", 0.3333, 0.0, 0.3752], ["C", 0.1667, 0.1667, 0.3752], ["C", 0.3333, 0.5, 0.3752], ["C", 0.5, 0.8333, 0.3752], ["C", 0.5, 0.3333, 0.3752], ["C", 0.6667, 0.6667, 0.3752], ["C", 0.8333, 0.0, 0.3752], ["C", 0.6667, 0.1667, 0.3752], ["C", 0.8333, 0.5, 0.3752], ["C", 0.0, 0.8333, 0.3752], ["C", 0.0, 0.3333, 0.3752], ["H", 0.1667, 0.6667, 0.3512], ["H", 0.3333, 0.0, 0.3512], ["H", 0.1667, 0.1667, 0.3512], ["H", 0.3333, 0.5, 0.3512], ["H", 0.5, 0.8333, 0.3512], ["H", 0.5, 0.3333, 0.3512], ["H", 0.6667, 0.6667, 0.3512], ["H", 0.8333, 0.0, 0.3512], ["H", 0.6667, 0.1667, 0.3512], ["H", 0.8333, 0.5, 0.3512], ["H", 0.0, 0.8333, 0.3512], ["H", 0.0, 0.3333, 0.3512], ["Si", 0.0025, 0.5016, 0.0002], ["Si", 0.1707, 0.8375, 0.002], ["Si", 0.0017, 0.9991, 0.0002], ["Si", 0.1628, 0.3393, 1.0], ["Si", 0.3294, 0.667, 0.0002], ["Si", 0.3338, 0.169, 0.0012], ["Si", 0.4967, 0.5018, 0.9978], ["Si", 0.665, 0.8339, 0.0001], ["Si", 0.4966, 0.0021, 0.9996], ["Si", 0.6686, 0.3353, 0.9991], ["Si", 0.8369, 0.671, 0.0006], ["Si", 0.8361, 0.1657, 0.9994], ["C", 0.1661, 0.6689, 0.0152], ["C", 0.335, 0.0039, 0.016], ["C", 0.1656, 0.1702, 0.0131], ["C", 0.3335, 0.502, 0.0141], ["C", 0.4983, 0.8352, 0.0132], ["C", 0.5016, 0.3374, 0.013], ["C", 0.6658, 0.6664, 0.0131], ["C", 0.834, 0.9988, 0.014], ["C", 0.6673, 0.1668, 0.0127], ["C", 0.8342, 0.5022, 0.0133], ["C", 0.0023, 0.8352, 0.0152], ["C", 0.9962, 0.3331, 0.0151], ["Si", 0.1666, 0.6669, 0.057], ["Si", 0.3339, 0.0006, 0.0574], ["Si", 0.1662, 0.1674, 0.0562], ["Si", 0.3337, 0.5003, 0.0563], ["Si", 0.4994, 0.8337, 0.0562], ["Si", 0.5005, 0.3345, 0.056], ["Si", 0.666, 0.6662, 0.0561], ["Si", 0.8336, 0.9999, 0.0565], ["Si", 0.6668, 0.1667, 0.056], ["Si", 0.8335, 0.5002, 0.0562], ["Si", 0.0004, 0.8336, 0.0571], ["Si", 0.9992, 0.3331, 0.0568], ["C", 0.1667, 0.5, 0.0706], ["C", 0.3333, 0.8333, 0.0706], ["C", 0.1667, 1.0, 0.0706], ["C", 0.3333, 0.3333, 0.0706], ["C", 0.5, 0.6667, 0.0706], ["C", 0.5, 0.1667, 0.0706], ["C", 0.6667, 0.5, 0.0706], ["C", 0.8333, 0.8333, 0.0706], ["C", 0.6667, 1.0, 0.0706], ["C", 0.8333, 0.3333, 0.0706], ["C", 0.0, 0.6667, 0.0706], ["C", 0.0, 0.1667, 0.0706], ["Si", 0.1667, 0.5, 0.1131], ["Si", 0.3333, 0.8333, 0.1131], ["Si", 0.1667, 1.0, 0.1131], ["Si", 0.3333, 0.3333, 0.1131], ["Si", 0.5, 0.6667, 0.1131], ["Si", 0.5, 0.1667, 0.1131], ["Si", 0.6667, 0.5, 0.1131], ["Si", 0.8333, 0.8333, 0.1131], ["Si", 0.6667, 1.0, 0.1131], ["Si", 0.8333, 0.3333, 0.1131], ["Si", 0.0, 0.6667, 0.1131], ["Si", 0.0, 0.1667, 0.1131], ["C", 0.1667, 0.6667, 0.1273], ["C", 0.3333, 0.0, 0.1273], ["C", 0.1667, 0.1667, 0.1273], ["C", 0.3333, 0.5, 0.1273], ["C", 0.5, 0.8333, 0.1273], ["C", 0.5, 0.3333, 0.1273], ["C", 0.6667, 0.6667, 0.1273], ["C", 0.8333, 0.0, 0.1273], ["C", 0.6667, 0.1667, 0.1273], ["C", 0.8333, 0.5, 0.1273], ["C", 0.0, 0.8333, 0.1273], ["C", 0.0, 0.3333, 0.1273], ["Si", 0.1667, 0.6667, 0.1697], ["Si", 0.3333, 0.0, 0.1697], ["Si", 0.1667, 0.1667, 0.1697], ["Si", 0.3333, 0.5, 0.1697], ["Si", 0.5, 0.8333, 0.1697], ["Si", 0.5, 0.3333, 0.1697], ["Si", 0.6667, 0.6667, 0.1697], ["Si", 0.8333, 0.0, 0.1697], ["Si", 0.6667, 0.1667, 0.1697], ["Si", 0.8333, 0.5, 0.1697], ["Si", 0.0, 0.8333, 0.1697], ["Si", 0.0, 0.3333, 0.1697], ["C", 1.0, 0.5, 0.1837], ["C", 0.1667, 0.8333, 0.1837], ["C", 0.0, 0.0, 0.1837], ["C", 0.1667, 0.3333, 0.1837], ["C", 0.3333, 0.6667, 0.1837], ["C", 0.3333, 0.1667, 0.1837], ["C", 0.5, 0.5, 0.1837], ["C", 0.6667, 0.8333, 0.1837], ["C", 0.5, 1.0, 0.1837], ["C", 0.6667, 0.3333, 0.1837], ["C", 0.8333, 0.6667, 0.1837], ["C", 0.8333, 0.1667, 0.1837], ["Si", 1.0, 0.5, 0.2263], ["Si", 0.1667, 0.8333, 0.2263], ["Si", 0.0, 0.0, 0.2263], ["Si", 0.1667, 0.3333, 0.2263], ["Si", 0.3333, 0.6667, 0.2263], ["Si", 0.3333, 0.1667, 0.2263], ["Si", 0.5, 0.5, 0.2263], ["Si", 0.6667, 0.8333, 0.2263], ["Si", 0.5, 1.0, 0.2263], ["Si", 0.6667, 0.3333, 0.2263], ["Si", 0.8333, 0.6667, 0.2263], ["Si", 0.8333, 0.1667, 0.2263], ["C", 0.1667, 0.6667, 0.2404], ["C", 0.3333, 0.0, 0.2404], ["C", 0.1667, 0.1667, 0.2404], ["C", 0.3333, 0.5, 0.2404], ["C", 0.5, 0.8333, 0.2404], ["C", 0.5, 0.3333, 0.2404], ["C", 0.6667, 0.6667, 0.2404], ["C", 0.8333, 0.0, 0.2404], ["C", 0.6667, 0.1667, 0.2404], ["C", 0.8333, 0.5, 0.2404], ["C", 0.0, 0.8333, 0.2404], ["C", 0.0, 0.3333, 0.2404], ["H", 0.1667, 0.6667, 0.2645], ["H", 0.3333, 0.0, 0.2645], ["H", 0.1667, 0.1667, 0.2645], ["H", 0.3333, 0.5, 0.2645], ["H", 0.5, 0.8333, 0.2645], ["H", 0.5, 0.3333, 0.2645], ["H", 0.6667, 0.6667, 0.2645], ["H", 0.8333, 0.0, 0.2645], ["H", 0.6667, 0.1667, 0.2645], ["H", 0.8333, 0.5, 0.2645], ["H", 0.0, 0.8333, 0.2645], ["H", 0.0, 0.3333, 0.2645], ["O", 0.0226, 0.5058, 0.9641], ["Si", 0.8165, 0.6392, 0.7343], ["Ti", 0.8675, 0.6333, 0.8382], ["O", 0.1515, 0.3617, 0.9645], ["Ti", 0.324, 0.3568, 0.7656], ["O", 0.2563, 0.7562, 0.6994], ["Si", 0.932, 0.836, 0.9425], ["N", 0.2724, 0.7025, 0.7548], ["O", 0.6683, 0.8142, 0.6534], ["O", 0.9824, 0.7083, 0.8053], ["O", 0.5602, 0.2344, 0.9099], ["O", 0.1263, 0.8442, 0.7625], ["O", 0.5482, 0.6823, 0.9143], ["Si", 0.2312, 0.6177, 0.7204], ["Ti", 0.617, 0.3584, 0.8304], ["O", 0.2483, 0.9294, 0.8577], ["O", 0.3358, 0.1676, 0.6519], ["O", 0.1149, 0.5679, 0.9153], ["Si", 0.6708, 0.8349, 0.9276], ["O", 0.9048, 0.5752, 0.7533], ["O", 0.0931, 0.5156, 0.8022], ["Ti", 0.6561, 0.6587, 0.6776], ["N", 0.3939, 0.8927, 0.8064], ["Si", 0.3268, 0.0074, 0.95], ["O", 0.0051, 0.6695, 0.8697], ["N", 0.166, 0.3411, 0.6544], ["O", 0.3074, 0.5419, 0.7023], ["O", 0.6856, 0.3302, 0.6504], ["O", 0.2781, 0.3684, 0.8048], ["Ti", 0.0879, 0.9021, 0.8765], ["O", 0.4632, 0.5403, 0.7578], ["O", 0.2805, 0.4887, 0.9211], ["Si", 0.8367, 0.1487, 0.9267], ["O", 0.0677, 0.4762, 0.7288], ["N", 0.9241, 0.8416, 0.8506], ["O", 0.2013, 0.036, 0.8081], ["O", 0.172, 0.8247, 0.6513], ["O", 0.0194, 0.0035, 0.7569], ["O", 0.6979, 0.9922, 0.9165], ["Si", 0.4998, 0.1811, 0.7634], ["O", 0.9987, 0.2101, 0.7033], ["N", 0.5721, 0.8316, 0.7706], ["Si", 0.838, 0.9342, 0.8407], ["O", 0.8763, 0.959, 0.8039], ["O", 0.6653, 0.5453, 0.8274], ["O", 0.1898, 0.8617, 0.9652], ["O", 0.988, 0.1872, 0.9103], ["O", 0.4711, 0.0043, 0.9626], ["O", 0.3223, 0.3139, 0.6988], ["Si", 0.6622, 0.3543, 0.7132], ["O", 0.7884, 0.5047, 0.9146], ["Ti", 0.3543, 0.0324, 0.825], ["Ti", 0.5211, 0.8187, 0.8175], ["Ti", 0.0933, 0.9306, 0.7296], ["O", 0.0335, 0.8115, 0.9178], ["Ti", 0.2107, 0.4677, 0.8255], ["O", 0.4536, 0.9575, 0.6541], ["O", 0.8557, 0.6929, 0.9638], ["O", 0.4362, 0.3871, 0.9054], ["O", 0.935, 0.7787, 0.7143], ["O", 0.799, 0.6557, 0.6529], ["O", 0.4606, 0.0177, 0.7529], ["O", 0.6756, 0.3381, 0.9627], ["Si", 0.3189, 0.4362, 0.677], ["O", 0.7927, 0.4199, 0.8427], ["O", 0.3072, 0.6544, 0.964], ["O", 0.6479, 0.3027, 0.7486], ["Ti", 0.7773, 0.0309, 0.7776], ["Si", 0.7074, 0.3404, 0.9272], ["Ti", 0.3952, 0.2081, 0.8943], ["Si", 0.0536, 0.1939, 0.8769], ["Si", 0.4148, 0.8599, 0.768], ["O", 0.3023, 0.0236, 0.9148], ["O", 0.1368, 0.3492, 0.8597], ["Si", 0.1746, 0.512, 0.9453], ["O", 0.3337, 0.1523, 0.9647], ["N", 0.4802, 0.5145, 0.6568], ["Si", 0.3534, 0.1864, 0.6879], ["O", 0.0025, 0.9805, 0.9633], ["O", 0.2335, 0.0368, 0.703], ["O", 0.8141, 0.2814, 0.9177], ["O", 0.7983, 0.336, 0.7007], ["O", 0.9727, 0.4845, 0.6521], ["N", 0.8522, 0.1951, 0.6538], ["O", 0.3784, 0.6412, 0.8294], ["Ti", 0.0729, 0.634, 0.7742], ["O", 0.489, 0.5027, 0.9608], ["O", 0.7478, 0.7076, 0.7591], ["Ti", 0.9828, 0.6139, 0.9087], ["Si", 0.0041, 0.1939, 0.6674], ["O", 0.4552, 0.2148, 0.8539], ["Si", 0.0149, 0.3003, 0.7339], ["Ti", 0.0311, 0.9101, 0.7914], ["O", 0.6103, 0.7346, 0.7133], ["Si", 0.439, 0.5162, 0.9261], ["O", 0.1511, 0.1103, 0.8804], ["O", 0.5125, 0.2265, 0.6988], ["O", 0.8442, 0.1512, 0.9632], ["O", 0.5237, 0.203, 0.8003], ["O", 0.9995, 0.0468, 0.6541], ["O", 0.8238, 0.8453, 0.9189], ["Si", 0.5943, 0.7006, 0.7488], ["O", 0.9123, 0.0906, 0.8565], ["O", 0.3185, 0.6761, 0.6501], ["N", 0.6903, 0.5235, 0.7102], ["O", 0.6588, 0.8315, 0.9638], ["Si", 0.8296, 0.338, 0.6653], ["O", 0.6937, 0.0584, 0.8062], ["O", 0.6643, 0.8475, 0.8447], ["Si", 0.3047, 0.8087, 0.6652], ["O", 0.1558, 0.3128, 0.7504], ["O", 0.3681, 0.2128, 0.7575], ["O", 0.8759, 0.2014, 0.7551]]}, "structure_after_r2scan": {"lattice_angstrom": [[9.228, 5.328, 0.0], [-9.228, 5.328, 0.0], [0.0, 0.0, 44.513]], "sites_fractional": [["Si", 0.9977, 0.4996, 0.6147], ["Si", 0.1633, 0.8317, 0.6151], ["Si", 0.9996, 0.0071, 0.6174], ["Si", 0.1689, 0.3371, 0.6151], ["Si", 0.3308, 0.666, 0.6135], ["Si", 0.3342, 0.1658, 0.6156], ["Si", 0.4974, 0.5021, 0.617], ["Si", 0.6657, 0.8296, 0.6168], ["Si", 0.4921, 0.9919, 0.617], ["Si", 0.6675, 0.3331, 0.6144], ["Si", 0.8265, 0.6641, 0.6167], ["Si", 0.8332, 0.1674, 0.6151], ["C", 0.1631, 0.6656, 0.6006], ["C", 0.3311, 0.9987, 0.6015], ["C", 0.1679, 0.1679, 0.6019], ["C", 0.333, 0.5009, 0.6012], ["C", 0.5005, 0.8325, 0.6017], ["C", 0.5, 0.3348, 0.6026], ["C", 0.6633, 0.6647, 0.6012], ["C", 0.8313, 0.9993, 0.6023], ["C", 0.6615, 0.1612, 0.6024], ["C", 0.8325, 0.5017, 0.6009], ["C", 0.9966, 0.8354, 0.6042], ["C", 0.0003, 0.334, 0.6006], ["Si", 0.1655, 0.666, 0.5587], ["Si", 0.3332, 0.9998, 0.5592], ["Si", 0.1666, 0.1664, 0.5594], ["Si", 0.3334, 0.5, 0.5589], ["Si", 0.5008, 0.8336, 0.5593], ["Si", 0.5003, 0.3342, 0.5595], ["Si", 0.6656, 0.6658, 0.5593], ["Si", 0.8329, 0.9996, 0.5596], ["Si", 0.6651, 0.1646, 0.5595], ["Si", 0.8332, 0.5008, 0.559], ["Si", 0.9992, 0.834, 0.56], ["Si", 0.0004, 0.3336, 0.5588], ["C", 0.1667, 0.5, 0.5451], ["C", 0.3333, 0.8333, 0.5451], ["C", 0.1667, 1.0, 0.5451], ["C", 0.3333, 0.3333, 0.5451], ["C", 0.5, 0.6667, 0.5451], ["C", 0.5, 0.1667, 0.5451], ["C", 0.6667, 0.5, 0.5451], ["C", 0.8333, 0.8333, 0.5451], ["C", 0.6667, 1.0, 0.5451], ["C", 0.8333, 0.3333, 0.5451], ["C", 0.0, 0.6667, 0.5451], ["C", 0.0, 0.1667, 0.5451], ["Si", 0.1667, 0.5, 0.5025], ["Si", 0.3333, 0.8333, 0.5025], ["Si", 0.1667, 1.0, 0.5025], ["Si", 0.3333, 0.3333, 0.5025], ["Si", 0.5, 0.6667, 0.5025], ["Si", 0.5, 0.1667, 0.5025], ["Si", 0.6667, 0.5, 0.5025], ["Si", 0.8333, 0.8333, 0.5025], ["Si", 0.6667, 1.0, 0.5025], ["Si", 0.8333, 0.3333, 0.5025], ["Si", 0.0, 0.6667, 0.5025], ["Si", 0.0, 0.1667, 0.5025], ["C", 0.1667, 0.6667, 0.4883], ["C", 0.3333, 0.0, 0.4883], ["C", 0.1667, 0.1667, 0.4883], ["C", 0.3333, 0.5, 0.4883], ["C", 0.5, 0.8333, 0.4883], ["C", 0.5, 0.3333, 0.4883], ["C", 0.6667, 0.6667, 0.4883], ["C", 0.8333, 0.0, 0.4883], ["C", 0.6667, 0.1667, 0.4883], ["C", 0.8333, 0.5, 0.4883], ["C", 0.0, 0.8333, 0.4883], ["C", 0.0, 0.3333, 0.4883], ["Si", 0.1667, 0.6667, 0.4459], ["Si", 0.3333, 0.0, 0.4459], ["Si", 0.1667, 0.1667, 0.4459], ["Si", 0.3333, 0.5, 0.4459], ["Si", 0.5, 0.8333, 0.4459], ["Si", 0.5, 0.3333, 0.4459], ["Si", 0.6667, 0.6667, 0.4459], ["Si", 0.8333, 0.0, 0.4459], ["Si", 0.6667, 0.1667, 0.4459], ["Si", 0.8333, 0.5, 0.4459], ["Si", 0.0, 0.8333, 0.4459], ["Si", 0.0, 0.3333, 0.4459], ["C", 1.0, 0.5, 0.4319], ["C", 0.1667, 0.8333, 0.4319], ["C", 0.0, 0.0, 0.4319], ["C", 0.1667, 0.3333, 0.4319], ["C", 0.3333, 0.6667, 0.4319], ["C", 0.3333, 0.1667, 0.4319], ["C", 0.5, 0.5, 0.4319], ["C", 0.6667, 0.8333, 0.4319], ["C", 0.5, 1.0, 0.4319], ["C", 0.6667, 0.3333, 0.4319], ["C", 0.8333, 0.6667, 0.4319], ["C", 0.8333, 0.1667, 0.4319], ["Si", 1.0, 0.5, 0.3894], ["Si", 0.1667, 0.8333, 0.3894], ["Si", 0.0, 0.0, 0.3894], ["Si", 0.1667, 0.3333, 0.3894], ["Si", 0.3333, 0.6667, 0.3894], ["Si", 0.3333, 0.1667, 0.3894], ["Si", 0.5, 0.5, 0.3894], ["Si", 0.6667, 0.8333, 0.3894], ["Si", 0.5, 1.0, 0.3894], ["Si", 0.6667, 0.3333, 0.3894], ["Si", 0.8333, 0.6667, 0.3894], ["Si", 0.8333, 0.1667, 0.3894], ["C", 0.1667, 0.6667, 0.3752], ["C", 0.3333, 0.0, 0.3752], ["C", 0.1667, 0.1667, 0.3752], ["C", 0.3333, 0.5, 0.3752], ["C", 0.5, 0.8333, 0.3752], ["C", 0.5, 0.3333, 0.3752], ["C", 0.6667, 0.6667, 0.3752], ["C", 0.8333, 0.0, 0.3752], ["C", 0.6667, 0.1667, 0.3752], ["C", 0.8333, 0.5, 0.3752], ["C", 0.0, 0.8333, 0.3752], ["C", 0.0, 0.3333, 0.3752], ["H", 0.1667, 0.6667, 0.3512], ["H", 0.3333, 0.0, 0.3512], ["H", 0.1667, 0.1667, 0.3512], ["H", 0.3333, 0.5, 0.3512], ["H", 0.5, 0.8333, 0.3512], ["H", 0.5, 0.3333, 0.3512], ["H", 0.6667, 0.6667, 0.3512], ["H", 0.8333, 0.0, 0.3512], ["H", 0.6667, 0.1667, 0.3512], ["H", 0.8333, 0.5, 0.3512], ["H", 0.0, 0.8333, 0.3512], ["H", 0.0, 0.3333, 0.3512], ["Si", 0.0032, 0.5009, 0.9995], ["Si", 0.1712, 0.8357, 0.0021], ["Si", 0.0018, 0.9972, 0.0003], ["Si", 0.1634, 0.3369, 0.0002], ["Si", 0.3307, 0.665, 0.0001], ["Si", 0.3343, 0.1672, 0.0009], ["Si", 0.4984, 0.4997, 0.998], ["Si", 0.666, 0.8323, 0.0001], ["Si", 0.4977, 0.0004, 0.9997], ["Si", 0.6702, 0.3336, 0.9993], ["Si", 0.8376, 0.6691, 0.0007], ["Si", 0.8367, 0.1638, 0.9995], ["C", 0.167, 0.6673, 0.0148], ["C", 0.3355, 0.0025, 0.0159], ["C", 0.1664, 0.1685, 0.0129], ["C", 0.3346, 0.5002, 0.014], ["C", 0.4992, 0.8335, 0.013], ["C", 0.5026, 0.3352, 0.0127], ["C", 0.6667, 0.6652, 0.013], ["C", 0.8345, 0.9975, 0.0139], ["C", 0.6683, 0.1653, 0.0127], ["C", 0.8352, 0.5008, 0.0132], ["C", 0.0028, 0.8336, 0.0151], ["C", 0.9968, 0.3323, 0.0148], ["Si", 0.1665, 0.6665, 0.0568], ["Si", 0.3339, 0.0004, 0.0573], ["Si", 0.1663, 0.167, 0.0562], ["Si", 0.3338, 0.5, 0.0563], ["Si", 0.4994, 0.8333, 0.0562], ["Si", 0.5006, 0.334, 0.056], ["Si", 0.6662, 0.6659, 0.0561], ["Si", 0.8337, 0.9995, 0.0564], ["Si", 0.667, 0.1663, 0.056], ["Si", 0.8339, 0.5, 0.0562], ["Si", 0.0004, 0.8333, 0.057], ["Si", 0.999, 0.333, 0.0566], ["C", 0.1667, 0.5, 0.0706], ["C", 0.3333, 0.8333, 0.0706], ["C", 0.1667, 1.0, 0.0706], ["C", 0.3333, 0.3333, 0.0706], ["C", 0.5, 0.6667, 0.0706], ["C", 0.5, 0.1667, 0.0706], ["C", 0.6667, 0.5, 0.0706], ["C", 0.8333, 0.8333, 0.0706], ["C", 0.6667, 1.0, 0.0706], ["C", 0.8333, 0.3333, 0.0706], ["C", 0.0, 0.6667, 0.0706], ["C", 0.0, 0.1667, 0.0706], ["Si", 0.1667, 0.5, 0.1131], ["Si", 0.3333, 0.8333, 0.1131], ["Si", 0.1667, 1.0, 0.1131], ["Si", 0.3333, 0.3333, 0.1131], ["Si", 0.5, 0.6667, 0.1131], ["Si", 0.5, 0.1667, 0.1131], ["Si", 0.6667, 0.5, 0.1131], ["Si", 0.8333, 0.8333, 0.1131], ["Si", 0.6667, 1.0, 0.1131], ["Si", 0.8333, 0.3333, 0.1131], ["Si", 0.0, 0.6667, 0.1131], ["Si", 0.0, 0.1667, 0.1131], ["C", 0.1667, 0.6667, 0.1273], ["C", 0.3333, 0.0, 0.1273], ["C", 0.1667, 0.1667, 0.1273], ["C", 0.3333, 0.5, 0.1273], ["C", 0.5, 0.8333, 0.1273], ["C", 0.5, 0.3333, 0.1273], ["C", 0.6667, 0.6667, 0.1273], ["C", 0.8333, 0.0, 0.1273], ["C", 0.6667, 0.1667, 0.1273], ["C", 0.8333, 0.5, 0.1273], ["C", 0.0, 0.8333, 0.1273], ["C", 0.0, 0.3333, 0.1273], ["Si", 0.1667, 0.6667, 0.1697], ["Si", 0.3333, 0.0, 0.1697], ["Si", 0.1667, 0.1667, 0.1697], ["Si", 0.3333, 0.5, 0.1697], ["Si", 0.5, 0.8333, 0.1697], ["Si", 0.5, 0.3333, 0.1697], ["Si", 0.6667, 0.6667, 0.1697], ["Si", 0.8333, 0.0, 0.1697], ["Si", 0.6667, 0.1667, 0.1697], ["Si", 0.8333, 0.5, 0.1697], ["Si", 0.0, 0.8333, 0.1697], ["Si", 0.0, 0.3333, 0.1697], ["C", 1.0, 0.5, 0.1837], ["C", 0.1667, 0.8333, 0.1837], ["C", 0.0, 0.0, 0.1837], ["C", 0.1667, 0.3333, 0.1837], ["C", 0.3333, 0.6667, 0.1837], ["C", 0.3333, 0.1667, 0.1837], ["C", 0.5, 0.5, 0.1837], ["C", 0.6667, 0.8333, 0.1837], ["C", 0.5, 1.0, 0.1837], ["C", 0.6667, 0.3333, 0.1837], ["C", 0.8333, 0.6667, 0.1837], ["C", 0.8333, 0.1667, 0.1837], ["Si", 1.0, 0.5, 0.2263], ["Si", 0.1667, 0.8333, 0.2263], ["Si", 0.0, 0.0, 0.2263], ["Si", 0.1667, 0.3333, 0.2263], ["Si", 0.3333, 0.6667, 0.2263], ["Si", 0.3333, 0.1667, 0.2263], ["Si", 0.5, 0.5, 0.2263], ["Si", 0.6667, 0.8333, 0.2263], ["Si", 0.5, 1.0, 0.2263], ["Si", 0.6667, 0.3333, 0.2263], ["Si", 0.8333, 0.6667, 0.2263], ["Si", 0.8333, 0.1667, 0.2263], ["C", 0.1667, 0.6667, 0.2404], ["C", 0.3333, 0.0, 0.2404], ["C", 0.1667, 0.1667, 0.2404], ["C", 0.3333, 0.5, 0.2404], ["C", 0.5, 0.8333, 0.2404], ["C", 0.5, 0.3333, 0.2404], ["C", 0.6667, 0.6667, 0.2404], ["C", 0.8333, 0.0, 0.2404], ["C", 0.6667, 0.1667, 0.2404], ["C", 0.8333, 0.5, 0.2404], ["C", 0.0, 0.8333, 0.2404], ["C", 0.0, 0.3333, 0.2404], ["H", 0.1667, 0.6667, 0.2645], ["H", 0.3333, 0.0, 0.2645], ["H", 0.1667, 0.1667, 0.2645], ["H", 0.3333, 0.5, 0.2645], ["H", 0.5, 0.8333, 0.2645], ["H", 0.5, 0.3333, 0.2645], ["H", 0.6667, 0.6667, 0.2645], ["H", 0.8333, 0.0, 0.2645], ["H", 0.6667, 0.1667, 0.2645], ["H", 0.8333, 0.5, 0.2645], ["H", 0.0, 0.8333, 0.2645], ["H", 0.0, 0.3333, 0.2645], ["O", 0.0244, 0.5075, 0.9629], ["Si", 0.832, 0.6362, 0.7344], ["Ti", 0.8911, 0.6271, 0.8398], ["O", 0.1499, 0.357, 0.9647], ["Ti", 0.3398, 0.3516, 0.766], ["O", 0.2643, 0.7521, 0.7], ["Si", 0.9354, 0.8316, 0.9428], ["N", 0.2932, 0.6994, 0.7552], ["O", 0.669, 0.8121, 0.6533], ["O", 0.003, 0.6951, 0.8064], ["O", 0.5643, 0.2236, 0.9114], ["O", 0.1451, 0.831, 0.7638], ["O", 0.5505, 0.6783, 0.9143], ["Si", 0.2471, 0.6162, 0.7208], ["Ti", 0.639, 0.353, 0.832], ["O", 0.2673, 0.9207, 0.8589], ["O", 0.3444, 0.1651, 0.6521], ["O", 0.1246, 0.5594, 0.9147], ["Si", 0.6753, 0.8302, 0.9276], ["O", 0.9194, 0.5713, 0.7538], ["O", 0.1115, 0.5033, 0.8021], ["Ti", 0.6589, 0.6592, 0.6767], ["N", 0.4162, 0.8862, 0.8078], ["Si", 0.3285, 0.0037, 0.9502], ["O", 0.0195, 0.6644, 0.8725], ["N", 0.1711, 0.3379, 0.6544], ["O", 0.3156, 0.536, 0.7021], ["O", 0.6924, 0.3302, 0.6506], ["O", 0.2898, 0.355, 0.8052], ["Ti", 0.1098, 0.8981, 0.8781], ["O", 0.4798, 0.5363, 0.759], ["O", 0.2857, 0.4765, 0.9215], ["Si", 0.8436, 0.1436, 0.9268], ["O", 0.084, 0.4753, 0.7316], ["N", 0.9514, 0.8386, 0.8498], ["O", 0.2254, 0.0263, 0.8086], ["O", 0.1752, 0.821, 0.6517], ["O", 0.0455, 0.9949, 0.7584], ["O", 0.7052, 0.9878, 0.916], ["Si", 0.5194, 0.1782, 0.7648], ["O", 0.0075, 0.2113, 0.7034], ["N", 0.5894, 0.8262, 0.7714], ["Si", 0.8585, 0.9256, 0.8406], ["O", 0.8963, 0.9508, 0.8039], ["O", 0.689, 0.5398, 0.829], ["O", 0.1911, 0.8585, 0.9652], ["O", 0.9947, 0.1794, 0.9104], ["O", 0.4728, 0.0015, 0.9627], ["O", 0.3317, 0.3089, 0.6985], ["Si", 0.675, 0.3536, 0.7138], ["O", 0.7939, 0.4967, 0.914], ["Ti", 0.3767, 0.0256, 0.8267], ["Ti", 0.5385, 0.805, 0.818], ["Ti", 0.1167, 0.9218, 0.7309], ["O", 0.0389, 0.8076, 0.9186], ["Ti", 0.2246, 0.456, 0.8258], ["O", 0.4562, 0.9547, 0.6541], ["O", 0.8589, 0.6879, 0.9637], ["O", 0.4504, 0.3871, 0.9046], ["O", 0.9563, 0.7755, 0.7152], ["O", 0.8012, 0.6543, 0.653], ["O", 0.4789, 0.0143, 0.7544], ["O", 0.6826, 0.3358, 0.9628], ["Si", 0.3247, 0.4292, 0.6766], ["O", 0.8156, 0.4122, 0.8433], ["O", 0.3108, 0.6499, 0.9637], ["O", 0.6642, 0.2985, 0.7489], ["Ti", 0.7966, 0.0239, 0.7784], ["Si", 0.7139, 0.3339, 0.9276], ["Ti", 0.4047, 0.2048, 0.8946], ["Si", 0.0647, 0.186, 0.8775], ["Si", 0.4346, 0.8562, 0.7691], ["O", 0.3056, 0.0169, 0.9146], ["O", 0.1492, 0.3409, 0.8602], ["Si", 0.1814, 0.5064, 0.9452], ["O", 0.3341, 0.1487, 0.9642], ["N", 0.4848, 0.5121, 0.6564], ["Si", 0.3662, 0.1835, 0.6879], ["O", 0.0018, 0.9764, 0.9632], ["O", 0.2515, 0.0325, 0.7035], ["O", 0.8211, 0.2762, 0.9173], ["O", 0.8122, 0.3386, 0.7008], ["O", 0.9784, 0.485, 0.6518], ["N", 0.8576, 0.1949, 0.6539], ["O", 0.3975, 0.6282, 0.8287], ["Ti", 0.0886, 0.6211, 0.7735], ["O", 0.494, 0.498, 0.9608], ["O", 0.7654, 0.7073, 0.7591], ["Ti", 0.9911, 0.6069, 0.9121], ["Si", 0.0086, 0.1926, 0.6675], ["O", 0.4724, 0.2094, 0.8549], ["Si", 0.0302, 0.2969, 0.7348], ["Ti", 0.0525, 0.8985, 0.7931], ["O", 0.6206, 0.7312, 0.7138], ["Si", 0.4466, 0.5111, 0.9262], ["O", 0.1652, 0.1062, 0.8809], ["O", 0.5257, 0.226, 0.699], ["O", 0.8463, 0.148, 0.9631], ["O", 0.5455, 0.1985, 0.8016], ["O", 0.0013, 0.0447, 0.6541], ["O", 0.8259, 0.8361, 0.9187], ["Si", 0.6101, 0.6963, 0.7492], ["O", 0.927, 0.0808, 0.8565], ["O", 0.3202, 0.6732, 0.6501], ["N", 0.702, 0.5219, 0.7112], ["O", 0.6621, 0.8284, 0.9637], ["Si", 0.8369, 0.3388, 0.6652], ["O", 0.717, 0.0538, 0.8072], ["O", 0.6842, 0.8356, 0.8444], ["Si", 0.3085, 0.806, 0.6654], ["O", 0.1727, 0.306, 0.7497], ["O", 0.3872, 0.2095, 0.7589], ["O", 0.8942, 0.1963, 0.7563]]}, "definitions": "The barrier for holes is the channel's valence edge less the insulator's, and that for electrons is the insulator's conduction edge less the channel's. By our own rule, the glass's valence edge passes over one filled level for every 20 anions, which in oxides usually puts it 0.2 to 0.7 eV under the highest, and with nitrogen can put it further. Its conduction edge passes over up to as many empty levels that are spread over fewer than ten atoms.", "run_times": ["r²SCAN and HSE06 on the channel's crystal (8 atoms): 8 s on 16 vCPUs (Intel Xeon).", "melt, quench and vibrations of the glass with PET-MAD, 6 runs (116 atoms): 1,697 to 2,317 s each on 4 vCPUs (AMD EPYC, Intel Xeon).", "r²SCAN relaxation of the glass in the DFT code, 6 runs (116 atoms): 208 to 825 s each on 16 vCPUs (AMD EPYC, Intel Xeon).", "levels of the glass in the DFT code, once with HSE06 and twice with dielectric-dependent PBE0, 6 runs (116 atoms): 332 to 835 s each on 16 vCPUs (AMD EPYC, Intel Xeon).", "melt and quench of the insulator on the channel with PET-MAD, 10 runs (281 atoms): 696 to 1,962 s each on 16 vCPUs (AMD EPYC, Intel Xeon).", "r²SCAN relaxation of the stack in the DFT code, 10 runs (377 atoms): 299 to 570 s each on 16 vCPUs (Intel Xeon)."]}